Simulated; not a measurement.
{"step": "Ni(CH3CH(CH2)CH3)Cl* + H* → NiCl* + CH3CH(CH3)CH3*", "abbreviations": {"CH3CH(CH2)CH3": "isobutyl, C4H9"}, "face": "Ni₂Al₃(10-11)", "about": "Part of a network of reactions for the thermal atomic layer deposition of Ni2Al3 on itself. The slab was cut from the crystal at rev-vdW-DF2's lattice (a = 4.023, c = 4.895 Å), and is 8.5 Å thick, with its lowest 56% of atoms held and Al outermost. In rev-vdW-DF2 it had the lowest surface energy of 27 endings of 9 low-index faces that aren't polar, each in its smallest cell, at chemical potentials midway between those of the film's equilibria with its two neighbouring solids. In rev-vdW-DF2's tests of this slab with Cl, CO and an adatom, a finer k-mesh than the energies' moved an energy of adsorption by up to 0.01 eV (0.9%), a wider cell (where the site was the same) by 0.01 eV (0.9%), and more held layers by 0.04 eV (2.9%), where the percentages are of those energies' mean size.", "method": "Plane-wave PAW DFT in our DFT code. rev-vdW-DF2 made the structures and vibrations, from starts that learned potentials proposed, and r²SCAN+rVV10, optB88-vdW and RPBE are single points on those structures. optB88-vdW is close kin to rev-vdW-DF2, so their agreement shows little, and RPBE has no dispersion, so it binds large fragments too weakly. A star marks what is adsorbed. Each fragment is alone in its cell on a clean face, where a film that grows is crowded and rough. Energies are electronic, with no zero-point energy unless they say so. The slab is Al60Ni30, with its lowest 50 atoms held, in a cell of 1.21 nm² by 27.5 Å, with a dipole correction. Its k-mesh is 2×2 shifted for structures and 3×3 for energies, which are extrapolated from a Gaussian smearing of 0.2 eV. Each energy had a search for lower electronic states. rev-vdW-DF2's also tested for a magnet, and the other methods have spin only where it found one. Wavenumbers are with the slab held still, so by the reduced mass the stretch of a bond to one of its atoms is too low, by up to about half where that atom is much the lighter. Reactants and products are each at their lowest found, and apart, from runs that aren't among those timed here. Atoms count as bonded within 1.22 times the sum of their covalent radii plus 0.1 Å, and hollows of different stacking aren't told apart.", "search": "The learned potential PET-MAD began 18 scans and 40 guesses with the bonds half made, and refined the lowest, which it also tried at 24 other places. Another learned potential climbed from 32 copies of the lowest tops. DFT tried 3 of the lowest paths, and a lower one may exist. Moves between sites and conformers are taken to be faster than the step. One calculator jumped between all these structures, which is the likely cause of any warning on its trajectory's energy.", "known_errors": ["Against 15 barriers of small molecules on Ru, Rh, Ir and NiAl, derived from measurements (three are those of functionals that match molecular beams, one of them RPBE), the mean absolute error was 0.41 eV (46% of the mean size) in rev-vdW-DF2, 0.50 (55%) in r²SCAN+rVV10, 0.35 (39%) in optB88-vdW and 0.16 (18%) in RPBE. On average rev-vdW-DF2 put the 7 from the gas 0.56 eV (77%) too low, the 5 splittings on the surface 0.29 eV (31%) too low and the 3 recombinations 0.28 eV (22%) too high. In rev-vdW-DF2, 29 differences between them of over 0.2 eV (0.87 on average) were 58% off, and 86% had the right sign. So rev-vdW-DF2 missed our pass mark (0.2 eV and 25%, with differences under 50% off and 85% right in sign). RPBE met it. Trends between faces are barely tested. No measured case had a halogen, a precursor or a large ligand, or was on Mo or a silicide.", "In all 26 whole reactions that were checked against tabulated enthalpies (of metal halides, carbonyls and RuO₄), all four methods put the way from the gaseous precursor to the film too far uphill, by a mean 1.6 to 1.9 eV a molecule (47% to 57% of the mean size). Their spread doesn't show this error, and how it's shared among the steps is unknown.", "A random 162 steps were searched again on PET-MAD alone, about three times as hard and from another seed. In rev-vdW-DF2 its top was over 0.1 eV lower (about 14% of a typical barrier) in 24, and that much higher in 11. Only 10 of the lower ones were converged saddles that lead to the products, and those were at most 0.5 eV lower.", "As a test of the program alone, VASP made r²SCAN+rVV10 single points on the same structures for 1099 steps of smaller fragments without spin. Its barriers differed from our DFT code's by a mean 0.004 eV (0.6% of their mean size), and by at most 0.03."], "outcome": "On the lowest proposed path DFT couldn't converge this step's saddle, so the barrier is only an estimate, which may be too high or too low. The top is no stationary point: DFT relaxed it with its reacting coordinates held where PET-MAD's path was highest, and with springs on any other bond within the adsorbate that was about to part. ", "reaction_energy_eV": {"rev-vdW-DF2": 0.04, "r²SCAN+rVV10": 0.17, "optB88-vdW": 0.06, "RPBE": -0.25, "range": "0.42 eV, 323% of their mean size (0.13 eV without RPBE)", "signs": "differ, but only by RPBE's"}, "in_rev-vdW-DF2": {"apart": {"Ni(CH3CH(CH2)CH3)Cl*": "Ni to 4 Al; C to 1 Al; Cl to 1 Al", "H*": "H to 1 Al", "NiCl*": "Ni to 4 Al; Cl to 1 Al", "CH3CH(CH3)CH3*": "no bond to the slab"}, "at_the_top": {"bonds_to_the_slab_Å": {"Ni1–Al(s)": [2.34, 2.38, 2.46, 2.49], "Cl15–Al(s)": [2.28]}, "own_bonds_Å": {"Ni1–C2": 2.01, "C2–C5": 1.52, "C5–C7": 1.54, "C5–C11": 1.53, "Ni1–Cl15": 2.51, "Ni1–H16": 1.5}, "bader_charge_e": -2.37, "bader_charges_e": {"Ni1": -1.27, "C2": -0.16, "C5": 0.08, "C7": 0.02, "C11": 0.01, "Cl15": -0.77}, "work_function_eV": {"clean": 3.87, "with_it": 3.99}, "largest_move_of_a_slab_atom_Å": 0.23}}, "run_times": ["a search for a fragment's poses with the learned potential PET-MAD (105 atoms): 1,490 s on 16 vCPUs (Intel Xeon).", "a search for a step's saddles with the learned potential PET-MAD (106 atoms): 3,052 s on 16 vCPUs (AMD EPYC).", "rev-vdW-DF2 search for a saddle and its ends in our DFT code, with the learned potential PET-MAD choosing the steps, 2 runs (106 atoms): 513 to 3,211 s each on 16 vCPUs (Intel Xeon).", "rev-vdW-DF2 relaxation of a slab in our DFT code (90 atoms): 31 s on 16 vCPUs (AMD EPYC).", "rev-vdW-DF2 single point on a slab in our DFT code, with a search for lower electronic states, 3 runs (90 to 106 atoms): 22 to 587 s each on 16 vCPUs (AMD EPYC, Intel Xeon).", "r²SCAN+rVV10 single point on a slab in our DFT code, with a search for lower electronic states, 2 runs (90 to 106 atoms): 209 to 253 s each on 16 vCPUs (Intel Xeon).", "optB88-vdW single point on a slab in our DFT code, with a search for lower electronic states, 2 runs (90 to 106 atoms): 50 to 123 s each on 16 vCPUs (AMD EPYC, Intel Xeon).", "RPBE single point on a slab in our DFT code, with a search for lower electronic states, 2 runs (90 to 106 atoms): 46 to 205 s each on 16 vCPUs (AMD EPYC, Intel Xeon).", "searches for saddles and their ends with a learned potential, and not DFT (106 atoms): 8 s on one shared H100.", "rev-vdW-DF2 force constants of an adsorbate by finite differences in our DFT code, 3 runs (106 atoms): 463 to 653 s each on 16 vCPUs (AMD EPYC)."]}